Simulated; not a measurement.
{"material": "amorphous ZrO₂", "defect": "Se in place of Zr", "method": "These results are calculated by density functional theory, in the hybrid HSE06 unless a key names another functional. The film is modelled by 6 periodic cells, with no surface, which were chosen from 12 for a low energy and a wide gap. First the learned potential PET-MAD-S 1.6 quenched them from the melt at about 70 K/ps, with springs to keep hot anions from pairing. r²SCAN then aged each by keeping whichever of over 100 local disturbances lowered it, and r²SCAN+rVV10 relaxed it to zero stress. Plain r²SCAN then relaxed its atoms once more. Each site is a random Zr atom of a cell. The film only relaxes about the defect, and isn't melted or annealed with it, so an impurity that was there during growth may be bonded otherwise. Our plane-wave PAW DFT code relaxed each charge at fixed volume and spin, first in r²SCAN (500 eV) from distorted starts and from the neighbouring charges' structures, and then in HSE06 (450 eV) from the best of those, at Γ. Spin–orbit coupling and zero-point motion are left out. Charged cells have Kumagai and Oba's correction, and vertical levels that of Gake et al., both in our own code, with the film's dielectric constants from perturbation theory in r²SCAN, at Γ in one to three of its cells.", "known_error": "In our tests, mostly on vacancies, H and main-group guests in oxides and nitrides, a site's thermodynamic level in HSE06 moved by 0.05 eV in VASP at the same structures (root mean square), by 0.2 in a cell four times as large, and by 0.2 with 60% more starts, which moved a mean of six sites by 0.1. Most hardly moved, and a few by 1 eV or more. Those starts moved HSE06's vertical levels by 0.4 eV, and formation energies in both HSE06 and r²SCAN by 0.2, apart from two sites in Si₃N₄. Where we compared them, HSE06's gaps of such cells lay from about 1.5 eV under measured ones (SiO₂ and AlN) to about 1 over (Nb₂O₅), so whether a level near an edge is in a real film's gap isn't settled.", "check_against_measurements": "In HSE06, eleven vertical levels in amorphous oxides were 0.9 eV from measured absorption, photoemission and detrapping energies (root mean square), which misses our bar of 0.6, though an absorption also has the attraction that these leave out. The error in a change was 1.2 eV, against 2.1 for predicting none. HSE06's thermodynamic levels in two silicate glasses failed against redox potentials in melts: under 80% of pairs were in order, and changes were worse than predicting none. A melt compensates each charge and these cells don't, and the errors follow the defect's charge, by about 1 eV for each unit.", "definitions": "A level is the Fermi level at which two relaxed charges are equal in energy, whatever barrier lies between them. A vertical level keeps the atoms of its first charge, and has no attraction between electron and hole. Each method's edges are its own highest filled and lowest empty levels of the same cell with nothing added. They can be tail states, and they and the film's own traps can lie on the miscoordinated atoms that a fast quench leaves. U is the level at which a charge gains an electron less that at which it loses one. It is given only at sites where every carrier is on or beside the defect, and the spin on the Se changes in both steps with no bond between anions made or broken, so its mean needn't be the difference of the mean levels. A carrier counts as spread if under about half of it lies in a sphere of 15 atoms' volume. So small a cell can't hold a shallow, hydrogen-like state. A state with no unpaired electron is spin-restricted. Each method has its own state of each charge, which is the lowest that it found, except that one with a spread carrier has to be 0.7 eV lower to count, and one with a carrier trapped elsewhere 0.5 eV. Charges that weren't tried can be lower, as the film itself can trap further carriers. A bond is any contact within 0.45 Å of the covalent radii's sum that no third atom bridges at over 80°. Formation energies have the Fermi level at the method's own valence edge, and exchange atoms with trigonal Se and ω-Zr. They leave out what the glass itself gained, where undoing the defect shows a gain. If the Se held all the change, its formal valence would be the charge plus 4.", "charges_tried": ["+2", "+1", "0", "−1"], "sites": 6, "levels": [{"charges": "+2/+1", "above_valence_edge_in_hse06_ev": {"mean": 2.1, "standard_deviation": 0.38, "sites": 6}, "below_conduction_edge_in_hse06_ev": {"mean": 3.1, "standard_deviation": 0.39, "sites": 6}, "above_valence_edge_by_site_in_hse06_ev": [1.98, 2.53, 2.05, 2.16, 1.46, 2.43], "above_valence_edge_in_r2scan_ev": {"mean": 1.12, "standard_deviation": 0.32, "sites": 6}, "notes_on_hse06": ["At 2 of the 6 sites the spin changes on the atoms beside the Se, and hardly on the Se itself."]}, {"charges": "+1/0", "above_valence_edge_in_hse06_ev": {"mean": 0.96, "standard_deviation": 0.19, "sites": 6}, "below_conduction_edge_in_hse06_ev": {"mean": 4.25, "standard_deviation": 0.14, "sites": 6}, "above_valence_edge_by_site_in_hse06_ev": [1.13, 1.19, 0.81, 0.8, 0.76, 1.04], "above_valence_edge_in_r2scan_ev": {"mean": 0.29, "standard_deviation": 0.17, "sites": 6}, "notes_on_hse06": ["At 2 of the 6 sites the spin changes on the atoms beside the Se, and hardly on the Se itself."]}, {"charges": "0/−1", "above_valence_edge_in_hse06_ev": {"mean": 3.82, "standard_deviation": 0.13, "sites": 6}, "below_conduction_edge_in_hse06_ev": {"mean": 1.39, "standard_deviation": 0.17, "sites": 6}, "above_valence_edge_by_site_in_hse06_ev": [3.68, 3.9, 3.91, 3.77, 3.98, 3.67], "above_valence_edge_in_r2scan_ev": {"mean": 2.91, "standard_deviation": 0.14, "sites": 6}}, {"charges": "+2/0", "above_valence_edge_in_hse06_ev": {"mean": 1.53, "standard_deviation": 0.26, "sites": 6}, "below_conduction_edge_in_hse06_ev": {"mean": 3.68, "standard_deviation": 0.26, "sites": 6}, "above_valence_edge_by_site_in_hse06_ev": [1.56, 1.86, 1.43, 1.48, 1.11, 1.74], "above_valence_edge_in_r2scan_ev": {"mean": 0.7, "standard_deviation": 0.23, "sites": 6}}], "vertical_levels": [{"from_charge": "+2", "to_charge": "+1", "above_valence_edge_in_hse06_ev": {"mean": 4.26, "standard_deviation": 0.27, "sites": 4}, "below_conduction_edge_in_hse06_ev": {"mean": 0.97, "standard_deviation": 0.25, "sites": 4}, "above_valence_edge_by_site_in_hse06_ev": [4.22, null, 3.97, null, 4.22, 4.63], "notes_on_hse06": ["At 2 of the 6 sites there is no value, as a carrier lay away from the defect, the orbital nearest the gap wasn't the defect's, the changed state wasn't found on it, or a calculation failed. The mean leaves such sites out."]}, {"from_charge": "+1", "to_charge": "+2", "above_valence_edge_in_hse06_ev": {"mean": -0.19, "standard_deviation": 0.32, "sites": 4}, "below_conduction_edge_in_hse06_ev": {"mean": 5.38, "standard_deviation": 0.37, "sites": 4}, "above_valence_edge_by_site_in_hse06_ev": [0.09, -0.57, 0.06, -0.35, null, null], "notes_on_hse06": ["At 2 of the 6 sites it lies within the valence band.", "At 2 of the 6 sites there is no value, as a carrier lay away from the defect, the orbital nearest the gap wasn't the defect's, the changed state wasn't found on it, or a calculation failed. The mean leaves such sites out."]}, {"from_charge": "+1", "to_charge": "0", "above_valence_edge_in_hse06_ev": {"mean": 2.44, "standard_deviation": 0.32, "sites": 6}, "below_conduction_edge_in_hse06_ev": {"mean": 2.77, "standard_deviation": 0.26, "sites": 6}, "above_valence_edge_by_site_in_hse06_ev": [2.75, 2.82, 2.07, 2.28, 2.14, 2.56]}, {"from_charge": "0", "to_charge": "+1", "above_valence_edge_in_hse06_ev": {"mean": -0.1, "standard_deviation": 0.11, "sites": 5}, "below_conduction_edge_in_hse06_ev": {"mean": 5.31, "standard_deviation": 0.08, "sites": 5}, "above_valence_edge_by_site_in_hse06_ev": [-0.14, 0.05, -0.07, -0.27, -0.09, null], "notes_on_hse06": ["At 4 of the 6 sites it lies within the valence band.", "At 1 of the 6 sites there is no value, as a carrier lay away from the defect, the orbital nearest the gap wasn't the defect's, the changed state wasn't found on it, or a calculation failed. The mean leaves such sites out."]}, {"from_charge": "−1", "to_charge": "0", "above_valence_edge_in_hse06_ev": {"mean": 1.23, "standard_deviation": 0.23, "sites": 6}, "below_conduction_edge_in_hse06_ev": {"mean": 3.98, "standard_deviation": 0.27, "sites": 6}, "above_valence_edge_by_site_in_hse06_ev": [1.18, 1.24, 1.22, 1.25, 1.62, 0.89]}], "u_by_charge_in_hse06_ev": {"+1": {"mean": -1.04, "standard_deviation": 0.31, "sites": 4}, "0": {"mean": 2.96, "standard_deviation": 0.29, "sites": 4}}, "states_in_hse06": [{"charge": "+2", "sites_where_it_is_the_lowest_of_the_charges_tried_somewhere_in_the_gap": 6, "sites_by_unpaired_electrons": {"0": 6}, "bonds_of_the_added_Se": {"O": {"mean_number": 4.7, "mean_length_angstrom": 1.71}}, "formation_energy_in_r2scan_ev": {"mean": 8.07, "standard_deviation": 0.48, "sites": 6}}, {"charge": "+1", "sites_by_where_its_carriers_lie": {"on or beside the defect": 6}, "sites_where_it_is_the_lowest_of_the_charges_tried_somewhere_in_the_gap": 0, "sites_by_unpaired_electrons": {"1": 6}, "sites_by_element_with_most_spin": {"Se": 3, "O": 3}, "spin_on_the_added_Se_where_the_state_has_unpaired_electrons": {"mean": 0.17, "standard_deviation": 0.12, "sites": 6}, "bonds_of_the_added_Se": {"O": {"mean_number": 4.0, "mean_length_angstrom": 1.8}}, "formation_energy_in_r2scan_ev": {"mean": 9.19, "standard_deviation": 0.27, "sites": 6}}, {"charge": "0", "sites_by_where_its_carriers_lie": {"on or beside the defect": 6}, "sites_where_it_is_the_lowest_of_the_charges_tried_somewhere_in_the_gap": 6, "sites_by_unpaired_electrons": {"0": 6}, "bonds_of_the_added_Se": {"O": {"mean_number": 3.2, "mean_length_angstrom": 1.75}}, "formation_energy_in_r2scan_ev": {"mean": 9.48, "standard_deviation": 0.32, "sites": 6}}, {"charge": "−1", "sites_by_where_its_carriers_lie": {"on or beside the defect": 6}, "sites_where_it_is_the_lowest_of_the_charges_tried_somewhere_in_the_gap": 6, "sites_by_unpaired_electrons": {"1": 6}, "sites_by_element_with_most_spin": {"Se": 6}, "spin_on_the_added_Se_where_the_state_has_unpaired_electrons": {"mean": 0.6, "standard_deviation": 0.02, "sites": 6}, "bonds_of_the_added_Se": {"O": {"mean_number": 2.2, "mean_length_angstrom": 1.78}}, "formation_energy_in_r2scan_ev": {"mean": 12.39, "standard_deviation": 0.4, "sites": 6}}], "film": {"cells": 6, "atoms_in_a_cell": {"O": 72, "Zr": 36}, "atoms_of_all_its_cells_by_number_of_bonds_in_r2scan": {"O": {"2": 12, "3": 262, "4": 156, "5": 2}, "Zr": {"5": 6, "6": 79, "7": 109, "8": 21, "9": 1}}, "density_in_r2scan_rvv10_g_per_cm3": 5.51, "static_dielectric_constant_in_r2scan": 21.55, "electronic_dielectric_constant_in_r2scan": 4.72, "gap_in_hse06_ev": 5.21, "gap_in_r2scan_ev": 4.05, "cells_found_to_trap_one_hole_stably_with_nothing_added_in_hse06": "6 of 6", "level_of_that_hole_above_valence_edge_in_hse06_ev": {"mean": 0.97, "standard_deviation": 0.06, "sites": 6}, "cells_found_to_trap_one_electron_stably_with_nothing_added_in_hse06": "6 of 6", "level_of_that_electron_above_valence_edge_in_hse06_ev": {"mean": 4.61, "standard_deviation": 0.12, "sites": 6}}, "run_times": ["a batch of r²SCAN relaxations in our DFT code, 149 runs (108 atoms): 10 to 786 s each on 16 vCPUs (AMD EPYC, Intel Xeon).", "a batch of HSE06 relaxations in our DFT code, 48 runs (108 atoms): 37 to 477 s each on 16 vCPUs (AMD EPYC, Intel Xeon).", "a batch of HSE06 single points in our DFT code, 6 runs (108 atoms): 183 to 359 s each on 16 vCPUs (AMD EPYC)."]}